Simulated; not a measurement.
{"formula": "ScSbO4", "space_group": "Cmmm", "property": "orbital make-up of the electronic states", "method": {"name": "r²SCAN, with Löwdin's projections of the states", "program": "our DFT code", "known_error": "In our tests on 61 crystals, our DFT code and VASP agreed within 0.05 eV on a centre and 1 point on a share nine times in ten, but another choice of orbitals often changes a share by 10 to 60% of itself, and typically moves a centre by 0.1 eV, or by 0.3 for an early metal's d and 0.7 for a metal's p."}, "notes": ["Our DFT code projects the states on free atoms' orbitals, made orthogonal by Löwdin's method, and our own script averages over energy, so counts and shares are approximate.", "A shell's centre is the mean energy of the middle 80% of its filled states, over all its element's atoms, and its marks are the means around their 10% and 90% points. Its count includes its share of the bonds, so a formally empty shell has one too.", "What a shell has below the lowest energy that is counted, as in the 2s bands of N, O and F, is left out, so its count can be short.", "Energies are from the valence-band top, and states are counted down to −12 eV, or −17 for Sb 5s. A shell may have gaps between its marks, so its centre is a mean and needn't be a level. Weight in a distant band can pull a mark far out, and the centre too.", "The shares of the highest filled and the lowest empty state are means over any states that are degenerate with them. Those within 0.3 eV can differ, since a flatter band nearby can outweigh that state.", "The rest of the states lies in shells that aren't named, such as most elements' outer s, or in no orbital, as between the atoms. Most metals' empty p shells aren't projected on, so their neighbours' counts and shares take in part of that weight.", "The d shell of Sc is wide enough to take in part of the neighbours' states, so its weight in the filled states can be too high.", "These states are calculated without spin–orbit coupling, which would split Sb 5p.", "The remaining notes are on the crystal's structure and ground state.", "The gap in r²SCAN is typically 20 to 30% too narrow, by our tests."], "values": {"filled_shells": {"Sc 3d": {"electrons_per_atom": 1.1, "centre_eV": -2.84, "lower_mark_eV": -5.5, "upper_mark_eV": -1.3}, "Sb 5s": {"electrons_per_atom": 0.7, "centre_eV": -8.13, "lower_mark_eV": -8.9, "upper_mark_eV": -7.1}, "Sb 5p": {"electrons_per_atom": 1.1, "centre_eV": -4.8, "lower_mark_eV": -5.6, "upper_mark_eV": -3.3}, "O 2p": {"electrons_per_atom": 5.0, "centre_eV": -2.49, "lower_mark_eV": -5.6, "upper_mark_eV": -0.9}}, "shares_within_0.3_eV_of_the_valence_band_top_percent": {"O 2p": 98, "Sc 3d": 1, "the rest": 1}, "shares_within_0.3_eV_of_the_conduction_band_bottom_percent": {"Sb 5s": 34, "Sc 3d": 25, "O 2p": 17, "the rest": 23}, "shares_of_the_highest_filled_state_percent": {"O 2p": 99}, "shares_of_the_lowest_empty_state_percent": {"Sb 5s": 35, "Sc 3d": 25, "O 2p": 15, "the rest": 26}}, "structure": {"cell": {"a": 6.598, "b": 6.88, "c": 3.136}, "sites": [["Sc", "2a", 0, 0, 0], ["Sb", "2c", 0.5, 0, 0.5], ["O", "4h", 0.205, 0, 0.5], ["O", "4i", 0, 0.3129, 0]], "relaxed_in": "r²SCAN", "starting_structure": "a calculated one, made by putting other elements into a structure from the Materials Project or the Crystallography Open Database and relaxing it with the learned potential PET-OMat"}, "ground_state": {"method": "r²SCAN", "program": "our DFT code", "energy_above_hull_meV_per_atom": 0, "magnetic_order": "none"}, "run_times": {"this_property": ["Our DFT code, r²SCAN single point with density of states (6 atoms, 288 k-points, 2,592-point k-mesh for the density of states): 17 s on 4 vCPUs (AMD EPYC)."]}}